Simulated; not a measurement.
{"formula": "NbV14W", "space_group": "Cmmm", "property": "magnetic moments under pressure", "method": {"name": "r²SCAN, from cells of slightly less and more volume with the shape and atoms relaxed, at 0 K", "program": "dft", "known_error": "In our tests of r²SCAN on three strongly magnetic metals, the net moment's fall with pressure was within 12% of the measured one in two of them, but three times too small in YFe₂, and in 29 crystals whose d ln m/d ln V was 1 or more, another meta-GGA found no magnetic order in half, and typically differed by a factor of two in the rest."}, "notes": ["The values leave out spin–orbit coupling.", "The remaining notes are on the crystal's structure and ground state.", "r²SCAN can give a metal moments that are too large, or that the real one lacks, and can choose the wrong order."], "caution": "The crystal's structure or ground state is in some doubt; see the notes after the results.", "structure": {"cell": {"a": 6.097, "b": 8.667, "c": 8.446}, "sites": [["Nb", "2a", 0, 0, 0], ["V", "2c", 0.5, 0, 0.5], ["V", "2d", 0, 0, 0.5], ["V", "4e", 0.25, 0.25, 0], ["V", "4f", 0.25, 0.25, 0.5], ["V", "8n", 0, 0.2514, 0.2567], ["V", "8o", 0.251, 0, 0.2577], ["W", "2b", 0.5, 0, 0]], "relaxed_in": "r²SCAN", "starting_structure": "a calculated one from the Alexandria database"}, "values": {"log_moment_slope_with_log_volume": 5.8, "hydrostatic_bulk_modulus_GPa": 158}, "ground_state": {"method": "r²SCAN", "program": "dft", "energy_above_hull_meV_per_atom": 27, "magnetic_order": "antiferromagnetic"}, "notes_on_the_results": {"notes": ["With 2% less and more volume (steps of 0.02 in ln V), and the shape and atoms relaxed, in the same magnetic order, the pressure changes by +3.25 and −3.06 GPa, which is a bulk modulus of 158 GPa. Each 1% of volume changes a by 0.34%, b by 0.34% and c by 0.32%.", "The integral of the spin density's size, which is 0.73 μB per atom, changes by −12.51% when squeezed and by +10.70% when stretched, so d ln m/d ln V is 5.80.", "The remaining notes are on the crystal's structure and ground state.", "In its magnetic order, a distortion strains the crystal by up to 0.6% and shifts atoms by up to 0.02 Å, which is averaged out in the structure that is given."]}, "run_times": {"this_property": ["r²SCAN relaxation in a fixed cell, 9 runs (32 atoms, 192 k-points, spin-polarised): from 2.9 min (2 steps) to 10 min (4 steps) on 16 vCPUs, summing to 60 min."]}}